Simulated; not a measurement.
{"formula": "CaPd4As2", "space_group": "Cmmm", "property": "electric field gradients and quadrupole couplings", "method": {"name": "r²SCAN", "program": "dft", "known_error": "In our tests on 74 crystals, 83 quadrupole couplings of various elements lay typically 10% from the measured ones, and within 25% four times in five, though small ones can be far off."}, "notes": ["The gradients are for atoms at rest. Vzz is the tensor's principal value of largest size. A coupling is the size of eQVzz/h, for the isotope's tabulated quadrupole moment Q (Stone, IAEA, INDC(NDS)-0833, 2021). A site's number counts its element's sites in the structure's order."], "caution": "Some of these results are doubtful; see the notes after them.", "structure": {"cell": {"a": 4.335, "b": 13.187, "c": 4.355}, "sites": [["Ca", "2a", 0, 0, 0], ["Pd", "4i", 0, 0.3213, 0], ["Pd", "4j", 0, 0.1807, 0.5], ["As", "4j", 0, 0.4044, 0.5]], "relaxed_in": "r²SCAN", "starting_structure": "a calculated one from the Alexandria database"}, "values": {"sites": {"Ca": {"Vzz_1e21_V_per_m2": -1.85, "asymmetry": 0.17, "isotope": "43Ca", "quadrupole_coupling_size_MHz": 1.82, "highest_NQR_line_MHz": 0.389}, "Pd1": {"Vzz_1e21_V_per_m2": null}, "Pd2": {"Vzz_1e21_V_per_m2": null}, "As": {"Vzz_1e21_V_per_m2": 14.1, "asymmetry": 0.13, "Vzz_axis": "along b (towards a neighbouring As)", "isotope": "75As", "quadrupole_coupling_size_MHz": 106, "highest_NQR_line_MHz": 53.1}}}, "ground_state": {"method": "r²SCAN", "program": "dft", "energy_above_hull_meV_per_atom": 49, "magnetic_order": "none"}, "notes_on_the_results": {"notes": ["In 10²¹ V/m², Vzz comes out as +3.3 (asymmetry 0.27) at Pd1 and +3.94 (asymmetry 0.26) at Pd2. That isn't given as a value, since it's what is left of large parts that cancel, on which our codes have disagreed.", "By Löwdin's projections, As's p orbital along the axis of Vzz holds 1.04 electrons, and the two across it 1.29 each on average. These counts move charge from anions to cations, so they compare only between sites with like neighbours, and to about 0.03 electron. In our tests such counts followed large changes of a gradient, but not always those of about 10%.", "At Ca, a coarser mesh of k-points may change the gradient by up to a quarter, or by 0.04 × 10²¹ V/m² where it is small.", "The remaining notes are on the crystal's structure and ground state.", "The crystal lies 49 meV per atom above another structure of this formula, one from Alexandria in space group P4_2/mnm."]}, "run_times": {"this_property": ["r²SCAN single point with electric field gradients, 2 runs (7 atoms): 13 s (3,300 k-points) and 18 s (1,536 k-points) on 16 vCPUs.", "r²SCAN single point (7 atoms, 756 k-points): 54 s on 4 vCPUs (Intel Xeon).", "Together these used 12 vCPU-minutes."]}}